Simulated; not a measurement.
{"formula": "Ba4NpZr3O12", "space_group": "Im-3m", "property": "magnetic ground state among collinear orders", "method": {"name": "r²SCAN", "program": "dft", "known_error": "On compounds of Ce, Yb and the actinides in our tests, it told rightly whether a magnet has a net moment or is an antiferromagnet in 29 of 41, and gave moments to 30 of 43 that have no magnetic order."}, "notes": ["The moments are spins alone, and a site's is that within a sphere whose radius is about 0.4 of its atom's shortest bond.", "The values with spin–orbit coupling rest on a further run, with no atom moved and the spins started along c. All the others leave it out. A small change in an actinide's spin doesn't show that the coupling matters little.", "A partly filled 5f shell has several states in r²SCAN, and a calculation can end in one that is up to 0.1 eV per atom above the lowest, with another gap and another ranking of the magnetic orders.", "The moments on neptunium are the spins alone, without the orbital moment, which opposes the spin and is usually as large or larger. The real moments on neptunium, and their order, may be quite different, or they may vanish.", "r²SCAN puts the filled 5f levels of neptunium too high and the empty ones too low, so the real gap may be much wider than r²SCAN's, as it was by 1.5 to 2 eV in our tests of three dioxides.", "With spin–orbit coupling a gap in r²SCAN is usually too narrow, so it needn't be nearer the real one than the gap without."], "caution": "Some of these results are doubtful; see the notes after them.", "values": {"magnetic_order": "antiferromagnetic", "kind_of_order_is_decided_in_this_method": false, "net_moment_μB_per_formula_unit": 0.0, "site_moments_μB": {"Np": [2.53, -2.53]}, "with_spin_orbit": {"sizes_of_spin_moments_μB": {"Np": 2.39}}, "without_it_on_the_same_k_points": {"sizes_of_spin_moments_μB": {"Np": 2.53}}, "list_of_orders": [{"order": "the ground state's order (spins opposed in none of the Np–Np pairs at 7.27 Å and 2/3 at 7.42 Å)", "energy_meV_per_magnetic_atom": -0.7}, {"order": "parallel spins", "energy_meV_per_magnetic_atom": 0}, {"order": "spins opposed in all of the Np–Np pairs at 7.27 Å and 1/3 at 7.42 Å", "energy_meV_per_magnetic_atom": 0.1}, {"order": "spins opposed in all of the Np–Np pairs at 7.27 Å and all at 7.42 Å", "energy_meV_per_magnetic_atom": 0.3}]}, "structure": {"cell": {"a": 8.525}, "sites": [["Ba", "8c", 0.25, 0.25, 0.25], ["Np", "2a", 0, 0, 0], ["Zr", "6b", 0, 0.5, 0.5], ["O", "12d", 0.25, 0, 0.5], ["O", "12e", 0.2577, 0, 0]], "relaxed_in": "r²SCAN", "starting_structure": "a calculated one from the Alexandria database"}, "ground_state": {"method": "r²SCAN", "program": "dft", "energy_above_hull_meV_per_atom": 21}, "notes_on_the_results": {"notes": ["By their coarse meshes of k-points, the list's energies can be several meV off.", "The magnetic order is undecided, since the states that were compared may fill their orbitals differently. The values are for the one that ends lowest. Spins are opposed in half of the Np–Np pairs at 7.38 Å and in 2/3 at 8.52 Å. The spins form alternating (110) layers, 6.0 Å apart. With its spins parallel, the net moment is 3.00 μB per formula unit, which counts the spin outside the spheres too.", "This is the lowest state found from 26 collinear starts. The list's distances and energies, per Np, are from rougher runs with fewer k-points, on one structure close to the final one. With the full k-points, this state lies 207 meV per Np below parallel spins.", "This order ends lower than in the list, after a relaxation that strains the crystal by up to 1.5%.", "Parallel spins weren't found with it split alike, so the difference between the two isn't a coupling of spins alone.", "The spins lie far apart for so large a coupling. So the final difference probably comes from a distortion or a state that only one of the orders reached.", "The ground state's band edges weren't searched for again with spin–orbit coupling, so its gap with that may be too wide."]}}